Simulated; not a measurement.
{"series": "Ta adatoms on Ni(111), under strain", "what_changes": "the biaxial strain", "about": "These values are gathered from the members' own records, and the series may have further members that aren't given here. A pair of members is compared in the methods that have both. The methods disagree on it if two put it in opposite orders, each by more than any stated margin, and it's otherwise too close to tell if one is within that margin. Signs are counted likewise. A percentage is null where the mean size is within the margin. Agreement between methods doesn't show that they're right.", "quantities": [{"quantity": "barrier for hopping, in the easiest direction, in eV", "methods_and_checks": [{"for": ["3% of biaxial compression", "1.5% of biaxial compression", "1.5% of biaxial tension", "3% of biaxial tension"], "about": "Plane-wave PAW in the DFT code. Sites and paths were searched on a learned potential that was corrected to each member's first method, and were converged in every semilocal one, while any hybrid's values are single points. A barrier for hopping is the highest saddle on the lowest route that was found from the adatom's lowest site to a copy of it, less that site's energy. On flat faces, mostly of metals, r²SCAN+rVV10's barriers have a median error of 26% against 87 measurements, which misses our mark of 20%. No strained, capped, alloyed or partly covered metal was among them."}, {"for": ["no strain"], "about": "Plane-wave PAW in the DFT code. Sites and paths were searched on a learned potential that was corrected to each member's first method, and were converged in every semilocal one, while any hybrid's values are single points. A barrier for hopping is the highest saddle on the lowest route that was found from the adatom's lowest site to a copy of it, less that site's energy. On flat faces, mostly of metals, r²SCAN+rVV10's barriers have a median error of 26% against 87 measurements, which misses our mark of 20%."}], "members": [{"member": "3% of biaxial compression", "RPBE": 0.094, "r²SCAN+rVV10": 0.079}, {"member": "1.5% of biaxial compression", "RPBE": 0.09, "r²SCAN+rVV10": 0.106}, {"member": "no strain", "RPBE": 0.105, "r²SCAN+rVV10": 0.134}, {"member": "1.5% of biaxial tension", "RPBE": 0.121, "r²SCAN+rVV10": 0.158}, {"member": "3% of biaxial tension", "RPBE": 0.141, "r²SCAN+rVV10": 0.181}], "agreement": {"margin": 0.02, "r²SCAN+rVV10 against RPBE": {"on_each_member's_sign": {"agree": 5, "disagree": 0}, "on_each_pair's_order": {"agree": 5, "disagree": 0, "too_close_to_tell": 5}, "mean_difference": 0.0214, "mean_absolute_difference_as_percent_of_the_mean_size": 24.9, "mean_absolute_difference_in_changes_between_members_as_percent_of_their_mean_size": 101.6}}}, {"quantity": "adsorption energy, in eV", "methods_and_checks": ["Plane-wave PAW in the DFT code. Sites and paths were searched on a learned potential that was corrected to each member's first method, and were converged in every semilocal one, while any hybrid's values are single points. An adsorption energy is from the clean slab and the free atom, and is negative where the atom binds. Against 26 measured adsorption energies of metal atoms, nearly all on metals, r²SCAN+rVV10's median error is 26% (0.53 eV; always guessing the measured median gives 15%), and it binds too strongly in 21. That misses our mark of 10%."], "members": [{"member": "3% of biaxial compression", "RPBE": -5.854, "r²SCAN+rVV10": -6.361}, {"member": "1.5% of biaxial compression", "RPBE": -5.871, "r²SCAN+rVV10": -6.436}, {"member": "no strain", "RPBE": -5.912, "r²SCAN+rVV10": -6.509}, {"member": "1.5% of biaxial tension", "RPBE": -5.966, "r²SCAN+rVV10": -6.564}, {"member": "3% of biaxial tension", "RPBE": -6.03, "r²SCAN+rVV10": -6.589}], "agreement": {"margin": 0.02, "r²SCAN+rVV10 against RPBE": {"on_each_member's_sign": {"agree": 5, "disagree": 0}, "on_each_pair's_order": {"agree": 9, "disagree": 0, "too_close_to_tell": 1}, "mean_difference": -0.565, "mean_absolute_difference_as_percent_of_the_mean_size": 9.5, "mean_absolute_difference_in_changes_between_members_as_percent_of_their_mean_size": 49.2}}}]}